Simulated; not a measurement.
{"formula": "Sr4AsS2", "space_group": "Cmcm", "property": "magnetic ground state among collinear orders", "method": {"name": "r²SCAN+rVV10", "program": "dft", "known_error": "On insulators without a U in our tests, it told rightly whether a magnet has a net moment or is an antiferromagnet in 124 of 135, missed measured ordered moments by 0.4 μB on average, and gave an order to 9 of 22 that really have none. Its competing phases and elements may have used any of our builds. Put on one zero, their energies agreed within 0.13 meV per atom in nine of ten, but about one magnetic run in fifty ended in another state."}, "notes": ["The moments are spins alone, and a site's is that within a sphere whose radius is about 0.4 of its atom's shortest bond.", "A label such as Sr1 counts that element's sites, in the structure's order."], "caution": "Some of these results are doubtful; see the notes after them.", "values": {"magnetic_order": "antiferromagnetic", "kind_of_order_is_decided_in_this_method": true, "net_moment_μB_per_formula_unit": 0.0, "site_moments_μB": {"Sr1": [0.01, -0.01], "Sr2": [0.06, -0.06], "Sr3": [0.03, -0.03], "As": [0.01, -0.01], "S": [0.01, -0.01]}, "list_of_orders": [{"order": "the ground state's order (spins opposed in all of the Sr3–Sr3 pairs at 4.23 Å, all of the Sr2–Sr3 pairs at 4.24 Å, all at 5.92 Å and 4/5 of the Sr3–Sr3 pairs at 7.29 Å)", "energy_meV_per_magnetic_atom": -5.6}, {"order": "spins opposed in half of the Sr3–Sr3 pairs at 4.23 Å, all of the Sr2–Sr3 pairs at 4.24 Å, half at 5.92 Å and 9/10 of the Sr3–Sr3 pairs at 7.29 Å", "energy_meV_per_magnetic_atom": -4.8}, {"order": "spins opposed in none of the Sr3–Sr3 pairs at 4.23 Å, all of the Sr2–Sr3 pairs at 4.24 Å, none at 5.92 Å and all of the Sr3–Sr3 pairs at 7.29 Å", "energy_meV_per_magnetic_atom": -3.8}, {"order": "parallel spins", "energy_meV_per_magnetic_atom": 0}]}, "structure": {"cell": {"a": 4.317, "b": 13.923, "c": 14.295}, "sites": [["Sr", "4a", 0, 0, 0], ["Sr", "4c", 0, 0.4516, 0.25], ["Sr", "8f", 0, 0.2721, 0.6255], ["As", "4c", 0, 0.1145, 0.25], ["S", "8f", 0, 0.3664, 0.057]], "relaxed_in": "r²SCAN+rVV10", "starting_structure": "a calculated one from the Alexandria database"}, "ground_state": {"method": "r²SCAN+rVV10", "program": "dft", "energy_above_hull_meV_per_atom": 71}, "notes_on_the_results": {"notes": ["By their coarse meshes of k-points, the list's energies can be several meV off.", "Spins are parallel out to 4.19 Å, and opposed in all of the Sr3–Sr3 pairs at 4.23 Å and in all of the Sr2–Sr3 pairs at 4.24 Å. Each spin is spread over several atoms or lies between them. The spin density's absolute value adds up to 0.89 μB per formula unit, and the moments within atomic spheres, without their signs, to 0.16. The state that counts as parallel spins has a net moment of 1.00 μB per formula unit.", "This is the lowest state found from 20 collinear starts. The list's distances and energies, per magnetic atom, are from rougher runs with fewer k-points, on the structure relaxed from parallel spins. With the full k-points, and relaxed only where that promised a gain, this state lies 5.8 meV per magnetic atom below parallel spins. Relaxing this order promised next to no gain, so its structure is the one to which the parallel start relaxed. Most of the moment lies outside the spheres of the atoms that count as magnetic, so these energies aren't couplings between those atoms' spins. The list leaves out the starts that lost their opposed spins, or that were compared only on other k-points, and some higher states. In the list, the state at 0 is a metal. The atoms that count as magnetic here are 3/4 of the Sr."]}}